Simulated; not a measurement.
{"formula": "RbTlPdCl4", "space_group": "Pmmm", "property": "spin–orbit splittings at the band edges", "method": {"name": "r²SCAN with spin–orbit coupling", "program": "dft", "known_error": "In our tests on 11 semiconductors with no atom heavier than tellurium, r²SCAN's split-off energies were typically 5% under the measured ones (in Carrier and Wei, arXiv:cond-mat/0403409), while its gaps are usually too narrow, and its spin splittings have had only one test against measurement (Sakano et al., arXiv:1205.3005)."}, "notes": ["The bands, and so the gap, were made self-consistent with spin–orbit coupling, with no atom moved.", "The crystal has an inversion, which with time reversal keeps every level twofold, so no band's spins are split.", "Coordinates of k are in the reciprocal axes of the conventional cell.", "The remaining notes are on the crystal's structure and ground state.", "In our tests on compounds of Rh, Ir, Pd, Pt or Au with oxygen or a halogen, the gap in r²SCAN+rVV10 was typically 30 to 50% narrower than HSE06's, which may itself be too wide."], "values": {"r²SCAN_gap_without_the_coupling_eV": 1.57, "r²SCAN_gap_with_the_coupling_eV": 1.54, "valence_top_at": "zone-boundary point k = (0, 0, 0.5)", "conduction_bottom_at": "zone-boundary point k = (0, 0.5, 0.5)", "valence_spin_splitting_meV": 0, "valence_spin_splitting_coefficient_α_eV_Å": 0, "conduction_spin_splitting_meV": 0, "conduction_spin_splitting_coefficient_α_eV_Å": 0}, "structure": {"cell": {"a": 4.202, "b": 7.068, "c": 7.192}, "sites": [["Rb", "1a", 0, 0, 0], ["Tl", "1g", 0, 0.5, 0.5], ["Pd", "1d", 0.5, 0, 0.5], ["Cl", "4v", 0.5, 0.232, 0.2725]], "relaxed_in": "r²SCAN+rVV10", "starting_structure": "a calculated one from the Open Quantum Materials Database"}, "ground_state": {"method": "r²SCAN+rVV10", "program": "dft", "energy_above_hull_meV_per_atom": 12, "magnetic_order": "none"}, "notes_on_the_results": {"notes": ["Without the coupling, the valence edge at the zone-boundary point k = (0, 0, 0.5) has three levels within 278 meV. With it, the second pair of levels there lies 268 meV lower than the first, and the third 323 meV lower. The closest fit to one threefold level has a split-off energy of 126 meV, with the reverse of the coupling's sign in p orbitals. That doesn't count as a value, since the fit misses one of the levels by 21 meV.", "Without the coupling, the conduction edge isn't a threefold level that lies clear of the other bands, so it gets no split-off energy."]}, "run_times": {"this_property": ["r²SCAN single point, 2 runs (7 atoms): 11 s (48 k-points) and 15 s (180 k-points) on 4 vCPUs (Intel Xeon).", "r²SCAN single point with band energies, 3 runs (7 atoms, 48 k-points): from 10 s (bands at 15 k-points) to 21 s (bands at 69 k-points) on 4 vCPUs (Intel Xeon), summing to 41 s.", "r²SCAN+SOC single point with band energies (7 atoms, 48 k-points, with a search for the band edges over many further k-points): 8 s on 16 vCPUs (Intel Xeon).", "Together these used 6.6 vCPU-minutes."]}}